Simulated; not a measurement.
{"formula": "CsSrVF6", "space_group": "Imma", "property": "relaxed structure and formation energy", "method": {"name": "r²SCAN+U (U = 1 eV on V)", "program": "dft", "known_error": "On oxides and halides with a U in our tests, it missed measured formation enthalpies by 0.03 eV per atom and volumes by 1% on average. Its competing phases and elements may have used any of our builds. Put on one zero, their energies agreed within 0.13 meV per atom in nine of ten, but about one magnetic run in fifty ended in another state."}, "notes": ["A learned potential took the relaxation's first steps, and DFT finished it. No distortion of lower symmetry was looked for, except any that an order of spins or orbitals brings, so the crystal may be unstable against one.", "The hull is built from a list of measured and predicted phases of these elements, in the same method. Most of those were relaxed by a learned potential and then loosely by DFT, which in a few left the potential's cell as it was.", "The energies of the metals with a U, and of O₂, F₂ and Cl₂, each have a shift that is fitted to measured formation enthalpies.", "In our tests on fluorides of Cr and Co, the method favoured the metal's higher valence by about 0.2 eV per metal atom, which bears on the energy above the hull.", "A label such as F1 counts that element's sites, in the structure's order.", "The formation energy is relative to bcc Cs, fcc Sr (ferromagnetic in r²SCAN, unlike the real metal; the moments lower that metal by about 8 meV per Sr atom), V's fitted energy and F₂'s fitted energy.", "Our list of phases has no other structure of this formula, so none was compared.", "In our tests on five chlorides and bromides, the gap in r²SCAN with a U was up to 1.5 eV too narrow. We have tested no fluoride, whose gap may be several eV too narrow.", "r²SCAN+U can choose the wrong magnetic order, or give one to a crystal that really has none."], "caution": "Some of these results are doubtful; see the notes after them.", "structure": {"cell": {"a": 7.609, "b": 8.053, "c": 10.357}, "sites": [["Cs", "4e", 0, 0.25, 0.5994], ["Sr", "4a", 0, 0, 0], ["V", "4c", 0.25, 0.25, 0.25], ["F", "4e", 0, 0.25, 0.1874], ["F", "4e", 0, 0.25, 0.8833], ["F", "16j", 0.2216, 0.0819, 0.3787]], "relaxed_in": "r²SCAN+U (U = 1 eV on V)", "before_relaxation": {"source": "a calculated one from the Alexandria database", "space_group": "Imma", "cell": {"a": 7.784, "b": 8.154, "c": 10.557}, "sites": [["Cs", "4e", 0, 0.25, 0.6012], ["Sr", "4a", 0, 0, 0], ["V", "4c", 0.25, 0.25, 0.25], ["F", "4e", 0, 0.25, 0.1921], ["F", "4e", 0, 0.25, 0.8848], ["F", "16j", 0.2255, 0.0808, 0.3792]]}}, "values": {"formation_energy_eV_per_atom": -3.55, "energy_above_hull_meV_per_atom": 18, "band_gap_eV": 2.08, "gap_is_direct": true, "least_direct_gap_eV": 2.08, "density_g_per_cm3": 4.03, "volume_Å3_per_atom": 17.63, "magnetic_order": "antiferromagnetic", "kind_of_order_is_decided_in_this_method": true, "net_moment_μB_per_formula_unit": 0.0, "dimensions_of_bonding": 3, "is_polar": false, "nearest_neighbours_Å": {"V–F": 1.91, "Sr–F": 2.35, "Cs–F": 2.94}, "neighbours": {"Cs": "9 F (1 at 2.94, 4 at 3.15 and 4 at 3.17 Å) [2 more F at 3.81 Å]", "Sr": "8 F (2 at 2.35, 4 at 2.55 and 2 at 2.80 Å)", "V": "6 F (4 at 1.91 and 2 at 2.01 Å) [VF₆ octahedron, angles 83 to 97°]", "F1": "2 V at 2.01 Å (142° apart) and 2 Sr at 2.80 Å", "F2": "2 Sr at 2.35 Å (118° apart) and 1 Cs at 2.94 Å", "F3": "1 V at 1.91 Å, 1 Sr at 2.55 Å and 2 Cs at 3.15 and 3.17 Å"}, "shortest_distances_of_other_pairs_Å": {"Sr–V": 3.79, "V–V": 3.8}, "lowest_mixture_of_other_formulas": [{"formula": "CsVF4", "space_group": "Pmmn", "share_of_atoms": 0.667, "formation_energy_eV_per_atom": -3.224, "structure_is_from": "the Materials Project"}, {"formula": "SrF2", "space_group": "Fm-3m", "share_of_atoms": 0.333, "formation_energy_eV_per_atom": -4.254, "structure_is_from": "the Materials Project"}], "energy_above_that_mixture_meV_per_atom": 18}, "notes_on_the_results": {"notes": ["Through its 8 F, Sr shares edges with 2 Sr and 4 V. Through its 6 F, V shares edges with 4 Sr, and corners with 2 V (V–F–V 142°). That count leaves out Cs.", "Occupations of the d shells' natural orbitals, out of 1 for each spin, with U = 1 eV on V: V, majority 0.99 × 2, 0.24, 0.16, 0.13 and minority 0.20, 0.15, 0.10, 0.07 × 2.", "The electrons with a U may settle in several states, and this is the lowest that a search found in this cell.", "The band gap is direct, at the zone-boundary point k = (0, 0, 1). The valence bands are as high at the zone-boundary point k = (0.5, 0, 0.5), to within 0.01 eV. The conduction bands are as low at the zone-boundary point k = (0.5, 0, 0.5), to within 0.01 eV. Here k is in the reciprocal axes of the conventional cell."]}, "run_times": {"relaxation_and_ground_state": ["The learned potential PET-OMat, first guess at the structure, which DFT may not use (18 atoms): 11 s on 4 vCPUs (AMD EPYC).", "r²SCAN+U single point, 8 runs (18 atoms): from 10 s (3×3×3 k-mesh, light settings) to 28 s (3×3×3 k-mesh, spin-polarised) on 4 vCPUs (Intel Xeon), summing to 2.7 min.", "r²SCAN+U single point, 7 runs (spin-polarised): from 16 s to 25 s (both of those: 36 atoms, 16 k-points, light settings) on 16 vCPUs (Intel Xeon), summing to 2.5 min.", "r²SCAN+U search for the lowest filling of the orbitals, 2 runs (18 atoms, 2×2×2 k-mesh, spin-polarised, light settings): 25 s to 1.7 min each on 4 vCPUs (Intel Xeon).", "r²SCAN+U relaxation (18 atoms, 3×3×3 k-mesh, spin-polarised, 6 steps): 15 s on 16 vCPUs (Intel Xeon).", "r²SCAN+U single point with band energies, 2 runs (18 atoms, 5×5×5 k-mesh, spin-polarised): 44 s (bands at 81 k-points) and 67 s (bands at 55 k-points) on 16 vCPUs (Intel Xeon).", "Together these used 94 vCPU-minutes."]}}